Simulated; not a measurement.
{"material": "In(101) on KBr(001) (rock salt structure)", "family": "metal films on oxides and halides", "design": {"metal": "In(101)", "substrate": "KBr(001)"}, "interface": "In(101) on KBr(001) (rock salt structure)", "metal_structure": "body-centred tetragonal", "model": "A clean film on a clean face, at 0 K. It is strained to a common cell with at least six of its atoms to a layer, and never to a smaller one or a multiple of that, even where the two lattices match, so it usually meets the face at many different sites. The work of adhesion is the work to part them, or twice the metal's surface energy if that is less. The contact angle follows from it by the Young–Dupré equation.", "method": "r²SCAN+rVV10 with PAW, in the DFT code. The learned potential PET-MAD searched for the face's reconstruction and the film's placing, and DFT relaxed the lowest that it found, with the ceramic's lower half held and the film's outer layers rigid. There is no dipole correction. Each material's crystal, the ceramic's surface energy and the metal's were calculated once beforehand, and aren't among this design's timed runs. The crystals are from the DFT code, and a surface energy whose method isn't given above is from the DFT code.", "check_against_measurements": {"summary": "The work of adhesion was compared with published wetting, mostly read at second hand (Harding 1970, Ogino 1973, Li 1992, Gladkikh 2015, and others). Nearly all is of liquid drops, whose works were divided by 0.78, the median ratio of the liquids' measured tensions to the calculated surface energies. On 46 pairs, changes were 0.73 J/m² off, against 0.84 for predicting none, but changes of substrate alone were no better than predicting none, and Fe, Co and Ni on silica came out about 1 J/m² too low. So the least change is supported only for a change of metal. A single contact angle, fitted to all pairs, does better, at 0.60. Pairs that reacted in the laboratory were left out, though some are allowed here, such as Ti on MgO. The angle was not scored, and the height and the barrier are unchecked. Three pairs that were found later, on Y₂O₃ and BaTiO₃, were missed by 0.4 to 0.6 J/m², and leave those figures nearly as they are. Only 16 of the listed crystals were compared, so the rest are unchecked, as are films of Sb, Bi and compounds.", "properties": {"work of adhesion": {"bar": "missed, with an error in a change of 0.73 J/m² where at most 0.45 was allowed, and 73% of signs right where 80% were needed", "least_change_taken_as_resolved": "0.8 J/m²"}}, "failed": {"a work of adhesion's change between two substrates": "an error in a change of 0.68 J/m², against a bar of 0.45 and 0.60 for predicting no change"}}, "work_of_adhesion_J_per_m2": 0.28, "work_to_part_J_per_m2": 0.28, "work_to_part_before_sides_relax_J_per_m2": 0.29, "work_to_part_by_PET_MAD_J_per_m2": 0.07, "given_back_as_sides_relax_J_per_m2": {"film": 0.01, "ceramic": 0.0}, "contact_angle_degrees": 117, "metal_surface_energy_J_per_m2": 0.52, "ceramic_surface_energy_mean_of_both_faces_J_per_m2": 0.19, "first_layer_above_highest_ceramic_atom_angstrom": 3.48, "first_layer_to_nearest_ceramic_atom": {"In–Br": {"least_angstrom": 3.36, "mean_angstrom": 3.94, "film_atoms": 16, "film_atoms_near_the_least": 6, "near_means_within_angstrom": 0.35}, "In–K": {"least_angstrom": 3.74, "mean_angstrom": 3.98, "film_atoms": 16, "film_atoms_near_the_least": 10, "near_means_within_angstrom": 0.35}}, "in_the_top_angstrom_of_a_cell_of_the_bare_face": "1 Br and 1 K", "area_angstrom2": 149.5, "film_principal_strains": [0.0124, -0.0281], "angle_as_laid_between_film_shortest_in_plane_bond_and_face_shortest_repeat_degrees": 45.0, "k_mesh": [4, 1, 1], "electron_barrier_with_HSE06_edges_eV": 2.27, "ceramic_HSE06_gap_on_its_mesh_eV": 5.69, "barrier_range_over_the_middle_atoms_eV": 0.13, "barrier_definition": "The bulk's HSE06 conduction edge, lined up on the electrostatic potential at the slab's middle atoms, less the slab's r²SCAN+rVV10 Fermi level. The range is the span of those atoms' line-ups. That span is between single sites of a thin, relaxed slab, and isn't the mean's error. In 173 test designs the innermost atoms alone moved the mean by at most about 0.25 eV.", "crystals": ["KBr is indexed in Fm-3m, with a = 6.537 Å, as DFT relaxed it. It started from the Crystallography Open Database's entry 9008650, which PET-MAD relaxed first."], "structure_relaxed_by_PET_MAD": {"cell_angstrom": [[4.622, 4.622, 0.0], [-18.488, 13.866, 0.0], [0.0, 0.0, 29.341]], "elements": ["Br", "Br", "Br", "Br", "Br", "Br", "Br", "K", "K", "K", "K", "K", "K", "K", "Br", "Br", "Br", "Br", "Br", "Br", "Br", "K", "K", "K", "K", "K", "K", "K", "Br", "Br", "Br", "Br", "Br", "Br", "Br", "K", "K", "K", "K", "K", "K", "K", "In", "In", "In", "In", "In", "In", "In", "In", "In", "In", "In", "In", "In", "In", "In", "In", "In", "In", "In", "In", "In", "In", "In", "In", "In", "In", "In", "In", "In", "In", "In", "In", "In", "In", "In", "In", "In", "In", "In", "In", "In", "In", "In", "In", "In", "In", "In", "In", "In", "In", "In", "In", "In", "In", "In", "In", "In", "In", "In", "In", "In", "In", "In", "In"], "positions_angstrom": [[-11.555, 16.173, 5.5], [-6.933, 11.551, 5.5], [-11.555, 11.551, 5.5], [-2.311, 6.929, 5.5], [-6.933, 6.929, 5.5], [-16.177, 16.173, 5.5], [-2.311, 2.307, 5.5], [-13.865, 13.861, 5.517], [-9.242, 9.239, 5.517], [-9.242, 13.861, 5.517], [-4.62, 4.617, 5.517], [-4.62, 9.239, 5.517], [-13.865, 18.483, 5.517], [0.002, 4.617, 5.517], [-13.866, 13.866, 8.8], [-9.244, 9.244, 8.8], [-9.244, 13.866, 8.8], [-4.622, 4.622, 8.8], [-4.622, 9.244, 8.8], [0.0, 0.0, 8.8], [0.0, 4.622, 8.8], [-11.555, 16.177, 8.8], [-6.933, 11.555, 8.8], [-11.555, 11.555, 8.8], [-2.311, 6.933, 8.8], [-6.933, 6.933, 8.8], [2.311, 2.311, 8.8], [-2.311, 2.311, 8.8], [-11.573, 16.14, 12.106], [-6.972, 11.527, 12.094], [-11.547, 11.566, 12.107], [-2.34, 6.925, 12.092], [-6.925, 6.965, 12.113], [2.314, 2.299, 12.089], [-2.311, 2.312, 12.08], [-13.899, 13.856, 12.078], [-9.273, 9.216, 12.078], [-9.244, 13.872, 12.076], [-4.628, 4.599, 12.089], [-4.602, 9.25, 12.086], [-18.503, 13.867, 12.082], [-0.002, 4.62, 12.089], [-8.622, 14.199, 15.876], [-6.314, 16.516, 15.498], [-9.42, 17.424, 15.841], [-12.623, 18.275, 15.827], [-11.747, 15.14, 15.55], [-10.326, 20.587, 15.654], [-13.506, 21.452, 15.78], [-16.68, 22.329, 15.727], [-19.872, 23.207, 15.834], [-15.819, 19.136, 15.758], [-18.988, 20.034, 15.805], [-17.531, 25.517, 15.636], [-20.714, 26.352, 15.525], [-23.845, 27.308, 15.868], [-23.041, 24.088, 15.866], [-21.509, 29.6, 15.534], [-10.462, 13.741, 18.463], [-8.089, 16.058, 18.493], [-11.283, 16.907, 18.485], [-14.473, 17.791, 18.495], [-8.964, 19.261, 18.474], [-12.135, 20.109, 18.491], [-15.332, 20.977, 18.489], [-18.506, 21.864, 18.511], [-21.697, 22.709, 18.504], [-13.026, 23.293, 18.509], [-16.212, 24.166, 18.482], [-19.373, 25.06, 18.465], [-22.521, 25.917, 18.501], [-25.722, 26.741, 18.495], [-20.266, 28.206, 18.462], [-23.405, 29.119, 18.465], [-9.13, 12.466, 21.142], [-6.819, 14.777, 21.142], [-9.997, 15.643, 21.142], [-13.174, 16.51, 21.142], [-7.686, 17.954, 21.142], [-10.863, 18.821, 21.142], [-14.041, 19.688, 21.142], [-17.219, 20.554, 21.142], [-20.396, 21.421, 21.142], [-11.73, 21.999, 21.142], [-14.908, 22.865, 21.142], [-18.085, 23.732, 21.142], [-21.263, 24.599, 21.142], [-24.441, 25.465, 21.142], [-18.952, 26.91, 21.142], [-22.13, 27.776, 21.142], [-8.779, 14.426, 23.841], [-6.468, 16.737, 23.841], [-9.646, 17.604, 23.841], [-12.824, 18.471, 23.841], [-11.957, 15.293, 23.841], [-10.513, 20.782, 23.841], [-13.69, 21.648, 23.841], [-16.868, 22.515, 23.841], [-20.046, 23.382, 23.841], [-16.001, 19.337, 23.841], [-19.179, 20.204, 23.841], [-17.735, 25.693, 23.841], [-20.912, 26.559, 23.841], [-24.09, 27.426, 23.841], [-23.223, 24.248, 23.841], [-21.779, 29.737, 23.841]]}, "structure_relaxed_by_DFT": {"cell_angstrom": [[4.622, 4.622, 0.0], [-18.488, 13.866, 0.0], [0.0, 0.0, 29.341]], "elements": ["Br", "Br", "Br", "Br", "Br", "Br", "Br", "K", "K", "K", "K", "K", "K", "K", "Br", "Br", "Br", "Br", "Br", "Br", "Br", "K", "K", "K", "K", "K", "K", "K", "Br", "Br", "Br", "Br", "Br", "Br", "Br", "K", "K", "K", "K", "K", "K", "K", "In", "In", "In", "In", "In", "In", "In", "In", "In", "In", "In", "In", "In", "In", "In", "In", "In", "In", "In", "In", "In", "In", "In", "In", "In", "In", "In", "In", "In", "In", "In", "In", "In", "In", "In", "In", "In", "In", "In", "In", "In", "In", "In", "In", "In", "In", "In", "In", "In", "In", "In", "In", "In", "In", "In", "In", "In", "In", "In", "In", "In", "In", "In", "In"], "positions_angstrom": [[-11.555, 16.173, 5.5], [-6.933, 11.551, 5.5], [-11.555, 11.551, 5.5], [-2.311, 6.929, 5.5], [-6.933, 6.929, 5.5], [-16.177, 16.173, 5.5], [-2.311, 2.307, 5.5], [-13.865, 13.861, 5.517], [-9.242, 9.239, 5.517], [-9.242, 13.861, 5.517], [-4.62, 4.617, 5.517], [-4.62, 9.239, 5.517], [-13.865, 18.483, 5.517], [0.002, 4.617, 5.517], [-13.866, 13.866, 8.8], [-9.244, 9.244, 8.8], [-9.244, 13.866, 8.8], [-4.622, 4.622, 8.8], [-4.622, 9.244, 8.8], [0.0, 0.0, 8.8], [0.0, 4.622, 8.8], [-11.555, 16.177, 8.8], [-6.933, 11.555, 8.8], [-11.555, 11.555, 8.8], [-2.311, 6.933, 8.8], [-6.933, 6.933, 8.8], [2.311, 2.311, 8.8], [-2.311, 2.311, 8.8], [-11.56, 16.159, 12.072], [-6.953, 11.543, 12.071], [-11.532, 11.571, 12.075], [-2.327, 6.929, 12.068], [-6.925, 6.956, 12.071], [2.328, 2.314, 12.07], [-2.309, 2.314, 12.065], [-13.884, 13.866, 12.063], [-9.253, 9.228, 12.058], [-9.233, 13.885, 12.054], [-4.624, 4.608, 12.073], [-4.602, 9.247, 12.06], [-18.49, 13.884, 12.072], [0.002, 4.625, 12.076], [-8.582, 14.296, 15.713], [-6.271, 16.589, 15.368], [-9.392, 17.488, 15.696], [-12.58, 18.346, 15.666], [-11.716, 15.216, 15.382], [-10.298, 20.68, 15.475], [-13.478, 21.486, 15.607], [-16.601, 22.412, 15.541], [-19.883, 23.281, 15.674], [-15.836, 19.21, 15.562], [-18.95, 20.161, 15.617], [-17.501, 25.563, 15.447], [-20.692, 26.422, 15.395], [-23.865, 27.34, 15.718], [-23.034, 24.168, 15.694], [-21.516, 29.66, 15.335], [-10.533, 13.767, 18.217], [-8.132, 16.081, 18.287], [-11.341, 16.902, 18.254], [-14.54, 17.821, 18.246], [-9.042, 19.301, 18.253], [-12.191, 20.133, 18.271], [-15.389, 20.994, 18.246], [-18.543, 21.895, 18.275], [-21.762, 22.704, 18.268], [-13.091, 23.316, 18.263], [-16.263, 24.197, 18.237], [-19.436, 25.086, 18.238], [-22.574, 25.922, 18.288], [-25.795, 26.718, 18.263], [-20.349, 28.225, 18.214], [-23.486, 29.141, 18.247], [-9.111, 12.42, 20.892], [-6.8, 14.731, 20.892], [-9.977, 15.598, 20.892], [-13.155, 16.464, 20.892], [-7.666, 17.908, 20.892], [-10.844, 18.775, 20.892], [-14.022, 19.642, 20.892], [-17.199, 20.508, 20.892], [-20.377, 21.375, 20.892], [-11.71, 21.953, 20.892], [-14.888, 22.82, 20.892], [-18.066, 23.686, 20.892], [-21.244, 24.553, 20.892], [-24.421, 25.419, 20.892], [-18.932, 26.864, 20.892], [-22.11, 27.73, 20.892], [-8.76, 14.38, 23.592], [-6.449, 16.691, 23.592], [-9.627, 17.558, 23.592], [-12.804, 18.425, 23.592], [-11.938, 15.247, 23.592], [-10.493, 20.736, 23.592], [-13.671, 21.602, 23.592], [-16.849, 22.469, 23.592], [-20.026, 23.336, 23.592], [-15.982, 19.291, 23.592], [-19.16, 20.158, 23.592], [-17.715, 25.647, 23.592], [-20.893, 26.513, 23.592], [-24.071, 27.38, 23.592], [-23.204, 24.202, 23.592], [-21.76, 29.691, 23.592]]}, "run_times": ["search of a film's placings with PET-MAD (106 atoms): 59 s on 16 vCPUs (AMD EPYC).", "r²SCAN+rVV10 relaxation of a slab, 5 runs (42 to 106 atoms): 34 to 171 s each on 16 vCPUs (AMD EPYC, Intel Xeon).", "r²SCAN+rVV10 relaxation of a joined cell (106 atoms): 157 s on 16 vCPUs (AMD EPYC).", "r²SCAN+rVV10 relaxation of a bare slab, 2 runs (42 atoms): 19 to 43 s each on 16 vCPUs (AMD EPYC).", "r²SCAN+rVV10 relaxation of a bare film in the DFT code, 2 runs (64 atoms): 47 to 74 s each on 16 vCPUs (AMD EPYC).", "r²SCAN+rVV10 single point of a crystal (2 atoms): 5 s on 16 vCPUs (Intel Xeon).", "HSE06 single point of a crystal (2 atoms): 10 s on 16 vCPUs (Intel Xeon).", "r²SCAN+rVV10 single point of a joined cell (106 atoms): 32 s on 16 vCPUs (AMD EPYC)."]}